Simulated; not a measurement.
{"formula": "Na2ZnSn2S6", "space_group": "Fdd2", "property": "an insulator's quasiparticle gap, with spin–orbit coupling", "method": {"name": "G₀W₀ with spin–orbit coupling, starting from the crystal as relaxed in r²SCAN+rVV10", "program": "dft", "run_in": "G₀W₀ with spin–orbit coupling", "as_run": ["G₀W₀ from r²SCAN, by the DFT code, on the structure that r²SCAN+rVV10 relaxed in the DFT code, with the screening's full dependence on frequency and without phonons. Each band edge is then moved as spin–orbit coupling moves it in r²SCAN."], "by_quantity": ["band gap, least direct gap: G₀W₀ from r²SCAN, plus r²SCAN's shift by spin–orbit coupling"], "in_general": "One step of many-body perturbation theory corrects the band edges, usually r²SCAN's. With elements beyond Ni, each then moves as spin–orbit coupling moves it in r²SCAN. Excitons and phonons are left out. On 23 heavy-atom crystals it missed measured gaps by 0.2 eV on average and 0.9 at worst, mostly too wide. Beyond those, CsF's was 0.8 too narrow. Copper's filled d levels make gaps about 1 eV too narrow, probably partly because our basis is incomplete. The DFT code calculates the quasiparticle levels, and r²SCAN's with and without the coupling. Our own scripts extrapolate the first in plane waves and k-points, interpolate them onto the crystal's denser bands, and add the coupling's effect.", "caveats": ["No parameter was fitted to measurement, but r²SCAN is G₀W₀'s usual start here because it came nearest to measured gaps in tests, which may have included this crystal."]}, "notes": ["G₀W₀ from r²SCAN, by the DFT code, on the structure that r²SCAN+rVV10 relaxed in the DFT code, with the screening's full dependence on frequency and without phonons. Each band edge is then moved as spin–orbit coupling moves it in r²SCAN."], "values": {"band_gap_by_G₀W₀_plus_r²SCAN's_shift_by_spin–orbit_coupling_in_eV": 3.4, "least_direct_gap_by_G₀W₀_plus_r²SCAN's_shift_by_spin–orbit_coupling_in_eV": 3.4, "excess_of_the_least_direct_gap_over_the_band_gap_by_G₀W₀_plus_r²SCAN's_shift_by_spin–orbit_coupling_in_eV": 0}, "structure": {"cell": {"a": 13.008, "b": 23.448, "c": 7.241}, "sites": [["Na", "16b", 0.0785, 0.2005, 0], ["Zn", "8a", 0, 0, 0.2376], ["Sn", "16b", 0.1225, 0.1111, 0.5143], ["S", "16b", 0.0372, 0.4208, 0.5545], ["S", "16b", 0.0547, 0.3629, 0.0762], ["S", "16b", 0.1044, 0.2648, 0.6724]], "relaxed_in": "r²SCAN+rVV10", "starting_structure": "a measured one from the Crystallography Open Database"}, "notes_on_the_results": {"notes": ["Band gap in G₀W₀, with spin–orbit coupling: 3.40 eV, direct, at Γ. Other k-points, in another valley or along a flat band, lie so near an edge in energy that whether the gap is direct is too close to tell. Taken at face value, the valence band is 0.03 eV lower at the zone-boundary point k = (0, 1, 0) than at Γ. Here k is in the reciprocal axes of the conventional cell. Without the coupling the band gap is 3.41 eV. The steps and the error that follow are of that gap.", "In r²SCAN without rVV10, G₀W₀'s two edge states lie 2.21 eV apart. With bare exact exchange in place of r²SCAN's exchange and correlation they would lie 9.0 eV apart, so screening takes back 5.6 eV. The quasiparticles' weights Z are 0.76 at the top and 0.80 at the bottom.", "Convergence: 12 k-points, with the screening and the empty bands cut off at 100 eV, give an unconverged 3.38 eV. Extrapolating the mesh, from 8 and 12 points, changes that by +0.01 eV. Extrapolating the basis, by runs with harder PAW files and cutoffs of up to 260 eV on a coarser mesh, and by a remainder that is fitted to higher cutoffs in small cells, changes it by +0.02 eV. The numerical error is about ±0.05 eV, mostly from the basis."], "on_the_method": {"caveats": ["The numerical error is about ±0.05 eV, mostly from the basis."], "uncertainty_of_the_calculation": {"band gap": "0.05 eV"}}}, "run_times": {"this_calculation": ["G₀W₀@r²SCAN quasiparticle energies with their ground state, 4 runs (22 atoms): from 37 s (3 k-points, 1,467 bands, 105 eV screening cutoff) to 95 s (3 k-points, 2,775 bands, 165 eV screening cutoff) on 16 vCPUs, summing to 4.4 min.", "G₀W₀@r²SCAN quasiparticle energies with their ground state (22 atoms, 3 k-points, 1,348 bands, 100 eV screening cutoff): 52 s on 4 vCPUs (AMD EPYC).", "G₀W₀@r²SCAN quasiparticle energies with their ground state (22 atoms, 3 k-points, 5,374 bands, 260 eV screening cutoff): 6.3 min on 60 vCPUs (AMD EPYC).", "r²SCAN+rVV10 single point with band energies, 2 runs (22 atoms, 20 k-points): 13 s (bands at 1 k-point) and 15 s (bands at 3 k-points) on 4 vCPUs (AMD EPYC).", "r²SCAN single point (22 atoms, 20 k-points): 13 s on 4 vCPUs (AMD EPYC).", "r²SCAN single point (22 atoms, 75 k-points): 10 s on 16 vCPUs (AMD EPYC).", "r²SCAN single point with band energies (22 atoms, 20 k-points, bands at 27 k-points): 9 s on 16 vCPUs (AMD EPYC).", "r²SCAN single point with band energies, 3 runs (22 atoms, 20 k-points): from 12 s (bands at 1 k-point) to 18 s (bands at 8 k-points) on 4 vCPUs (AMD EPYC), summing to 46 s.", "r²SCAN+SOC single point with band energies (22 atoms, 20 k-points, with a search for the band edges over many further k-points): 54 s on 16 vCPUs (AMD EPYC).", "Together these used 8.0 vCPU-hours."]}}